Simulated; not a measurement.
{"formula": "LiGaSiO4", "space_group": "Pna2_1", "property": "infrared spectrum", "method": {"name": "r²SCAN, from the harmonic vibrations at Γ and the Born charges", "program": "dft", "known_error": "In our tests of r²SCAN on 200 measured infrared and Raman lines of 41 crystals, half of the frequencies were within 1.6% and nine in ten within 7%, soft ones worst, but no intensity was compared with a measurement."}, "notes": ["By symmetry, the optical modes are 21A2, seen in Raman spectra alone; and 20A1 + 20B1 + 20B2, seen in both Raman and infrared spectra.", "Only a few kinds of bond are examined in naming a mode's motion, so it may also stretch others.", "The lines are at their harmonic, transverse frequencies. Stability away from Γ wasn't calculated. Intensities are areas, averaged over directions and for a mole of the formula as it's written. A relative one has the largest as 100, and is null where symmetry forbids the line. Brackets give the direction of the field that is absorbed. Only the main shares of the kinetic energy are given.", "The remaining notes are on the crystal's structure and ground state.", "The gap in r²SCAN is typically 20 to 30% too narrow, by our tests."], "caution": "Some of these results are doubtful; see the notes after them.", "values": {"infrared_active_lines": 60, "strongest_line_cm-1": 908, "its_intensity_km_per_mol": 522, "total_intensity_km_per_mol": 4124, "highest_polar_longitudinal_frequency_cm-1": 1062, "lines": [{"frequency_cm-1": 77, "symmetry": "B2 (∥ b)", "relative_intensity": 0, "raman_active": true, "kinetic_energy": "Ga 48%, O 34%"}, {"frequency_cm-1": 105, "symmetry": "A2", "relative_intensity": null, "raman_active": true, "kinetic_energy": "Ga 54%, O 33%"}, {"frequency_cm-1": 105, "symmetry": "A1 (∥ c)", "relative_intensity": 0, "raman_active": true, "kinetic_energy": "Ga 63%, O 33%"}, {"frequency_cm-1": 124, "symmetry": "B1 (∥ a)", "relative_intensity": 0, "raman_active": true, "kinetic_energy": "Ga 45%, O 35%"}, {"frequency_cm-1": 136, "symmetry": "A1 (∥ c)", "relative_intensity": 0, "raman_active": true, "kinetic_energy": "Ga 51%, O 28%, Si 17%"}, {"frequency_cm-1": 143, "symmetry": "A2", "relative_intensity": null, "raman_active": true, "kinetic_energy": "Ga 64%, O 26%"}, {"frequency_cm-1": 146, "symmetry": "B1 (∥ a)", "relative_intensity": 0, "raman_active": true, "kinetic_energy": "Ga 60%, O 29%"}, {"frequency_cm-1": 167, "symmetry": "A2", "relative_intensity": null, "raman_active": true, "kinetic_energy": "O 74%, Si 19%", "motion": "shifts SiO₄ groups"}, {"frequency_cm-1": 173, "symmetry": "A1 (∥ c)", "relative_intensity": 0, "raman_active": true, "kinetic_energy": "O 60%, Si 22%"}, {"frequency_cm-1": 176, "symmetry": "A2", "relative_intensity": null, "raman_active": true, "kinetic_energy": "O 67%, Ga 18%"}, {"frequency_cm-1": 178, "symmetry": "B1 (∥ a)", "relative_intensity": 0, "raman_active": true, "kinetic_energy": "O 91%", "motion": "turns SiO₄ groups"}, {"frequency_cm-1": 183, "symmetry": "B2 (∥ b)", "relative_intensity": 2, "raman_active": true, "kinetic_energy": "O 50%, Ga 46%"}, {"frequency_cm-1": 187, "symmetry": "B2 (∥ b)", "relative_intensity": 0, "raman_active": true, "kinetic_energy": "O 72%, Ga 21%", "motion": "turns SiO₄ groups"}, {"frequency_cm-1": 212, "symmetry": "B1 (∥ a)", "relative_intensity": 1, "raman_active": true, "kinetic_energy": "O 76%"}, {"frequency_cm-1": 215, "symmetry": "A1 (∥ c)", "relative_intensity": 0, "raman_active": true, "kinetic_energy": "O 91%", "motion": "turns SiO₄ groups"}, {"frequency_cm-1": 224, "symmetry": "B2 (∥ b)", "relative_intensity": 7, "raman_active": true, "kinetic_energy": "O 62%, Ga 24%"}, {"frequency_cm-1": 225, "symmetry": "A1 (∥ c)", "relative_intensity": 0, "raman_active": true, "kinetic_energy": "O 66%, Ga 22%"}, {"frequency_cm-1": 228, "symmetry": "A2", "relative_intensity": null, "raman_active": true, "kinetic_energy": "O 55%, Ga 39%"}, {"frequency_cm-1": 230, "symmetry": "B1 (∥ a)", "relative_intensity": 10, "raman_active": true, "kinetic_energy": "O 49%, Ga 37%"}, {"frequency_cm-1": 237, "symmetry": "A2", "relative_intensity": null, "raman_active": true, "kinetic_energy": "O 67%, Ga 23%"}, {"frequency_cm-1": 267, "symmetry": "B2 (∥ b)", "relative_intensity": 0, "raman_active": true, "kinetic_energy": "O 56%, Ga 20%, Si 16%"}, {"frequency_cm-1": 273, "symmetry": "A2", "relative_intensity": null, "raman_active": true, "kinetic_energy": "O 35%, Ga 26%, Si 23%"}, {"frequency_cm-1": 275, "symmetry": "B1 (∥ a)", "relative_intensity": 1, "raman_active": true, "kinetic_energy": "O 37%, Ga 26%, Li 19%"}, {"frequency_cm-1": 298, "symmetry": "A1 (∥ c)", "relative_intensity": 22, "raman_active": true, "kinetic_energy": "O 45%, Ga 38%"}, {"frequency_cm-1": 310, "symmetry": "B2 (∥ b)", "relative_intensity": 0, "raman_active": true, "kinetic_energy": "O 48%, Ga 28%, Si 19%"}, {"frequency_cm-1": 331, "symmetry": "A2", "relative_intensity": null, "raman_active": true, "kinetic_energy": "Li 52%, O 40%"}, {"frequency_cm-1": 335, "symmetry": "A1 (∥ c)", "relative_intensity": 0, "raman_active": true, "kinetic_energy": "O 84%", "motion": "bends SiO₄ groups"}, {"frequency_cm-1": 337, "symmetry": "B2 (∥ b)", "relative_intensity": 0, "raman_active": true, "kinetic_energy": "O 46%, Li 38%"}, {"frequency_cm-1": 351, "symmetry": "B1 (∥ a)", "relative_intensity": 7, "raman_active": true, "kinetic_energy": "O 65%, Li 34%", "motion": "bends SiO₄ groups"}, {"frequency_cm-1": 366, "symmetry": "A1 (∥ c)", "relative_intensity": 4, "raman_active": true, "kinetic_energy": "Li 78%, O 17%"}, {"frequency_cm-1": 369, "symmetry": "A2", "relative_intensity": null, "raman_active": true, "kinetic_energy": "O 54%, Li 39%", "motion": "bends SiO₄ groups"}, {"frequency_cm-1": 376, "symmetry": "A1 (∥ c)", "relative_intensity": 1, "raman_active": true, "kinetic_energy": "Li 58%, O 24%"}, {"frequency_cm-1": 383, "symmetry": "B2 (∥ b)", "relative_intensity": 10, "raman_active": true, "kinetic_energy": "Li 51%, O 40%"}, {"frequency_cm-1": 383, "symmetry": "B1 (∥ a)", "relative_intensity": 22, "raman_active": true, "kinetic_energy": "Li 47%, O 45%"}, {"frequency_cm-1": 384, "symmetry": "B1 (∥ a)", "relative_intensity": 22, "raman_active": true, "kinetic_energy": "Li 73%, O 23%"}, {"frequency_cm-1": 384, "symmetry": "A2", "relative_intensity": null, "raman_active": true, "kinetic_energy": "O 49%, Li 29%, Si 18%"}, {"frequency_cm-1": 387, "symmetry": "B2 (∥ b)", "relative_intensity": 9, "raman_active": true, "kinetic_energy": "Li 66%, O 26%"}, {"frequency_cm-1": 400, "symmetry": "A1 (∥ c)", "relative_intensity": 34, "raman_active": true, "kinetic_energy": "Li 82%"}, {"frequency_cm-1": 406, "symmetry": "B2 (∥ b)", "relative_intensity": 19, "raman_active": true, "kinetic_energy": "Li 88%"}, {"frequency_cm-1": 412, "symmetry": "A2", "relative_intensity": null, "raman_active": true, "kinetic_energy": "Li 75%, O 22%"}, {"frequency_cm-1": 425, "symmetry": "B1 (∥ a)", "relative_intensity": 5, "raman_active": true, "kinetic_energy": "Li 56%, O 24%"}, {"frequency_cm-1": 425, "symmetry": "A1 (∥ c)", "relative_intensity": 6, "raman_active": true, "kinetic_energy": "O 49%, Li 35%"}, {"frequency_cm-1": 429, "symmetry": "A2", "relative_intensity": null, "raman_active": true, "kinetic_energy": "Li 53%, O 28%"}, {"frequency_cm-1": 434, "symmetry": "B2 (∥ b)", "relative_intensity": 5, "raman_active": true, "kinetic_energy": "O 60%, Si 16%"}, {"frequency_cm-1": 443, "symmetry": "B1 (∥ a)", "relative_intensity": 2, "raman_active": true, "kinetic_energy": "O 52%, Li 27%"}, {"frequency_cm-1": 474, "symmetry": "B2 (∥ b)", "relative_intensity": 11, "raman_active": true, "kinetic_energy": "O 63%, Si 19%, Li 16%", "motion": "bends SiO₄ groups"}, {"frequency_cm-1": 487, "symmetry": "B1 (∥ a)", "relative_intensity": 13, "raman_active": true, "kinetic_energy": "O 54%, Si 23%, Li 16%", "motion": "bends SiO₄ groups"}, {"frequency_cm-1": 488, "symmetry": "A1 (∥ c)", "relative_intensity": 1, "raman_active": true, "kinetic_energy": "O 71%, Si 20%", "motion": "bends SiO₄ groups"}, {"frequency_cm-1": 501, "symmetry": "A2", "relative_intensity": null, "raman_active": true, "kinetic_energy": "O 63%, Si 25%", "motion": "bends SiO₄ groups"}, {"frequency_cm-1": 517, "symmetry": "B2 (∥ b)", "relative_intensity": 11, "raman_active": true, "kinetic_energy": "O 89%", "motion": "bends SiO₄ groups"}, {"frequency_cm-1": 520, "symmetry": "B1 (∥ a)", "relative_intensity": 0, "raman_active": true, "kinetic_energy": "O 83%", "motion": "bends SiO₄ groups"}, {"frequency_cm-1": 532, "symmetry": "A2", "relative_intensity": null, "raman_active": true, "kinetic_energy": "O 77%"}, {"frequency_cm-1": 534, "symmetry": "A1 (∥ c)", "relative_intensity": 3, "raman_active": true, "kinetic_energy": "O 65%, Ga 24%", "motion": "stretches Ga–O"}, {"frequency_cm-1": 535, "symmetry": "B2 (∥ b)", "relative_intensity": 4, "raman_active": true, "kinetic_energy": "O 78%", "motion": "turns SiO₄ groups"}, {"frequency_cm-1": 542, "symmetry": "A1 (∥ c)", "relative_intensity": 19, "raman_active": true, "kinetic_energy": "O 89%", "motion": "bends SiO₄ groups"}, {"frequency_cm-1": 543, "symmetry": "B1 (∥ a)", "relative_intensity": 18, "raman_active": true, "kinetic_energy": "O 67%, Ga 22%", "motion": "stretches Ga–O"}, {"frequency_cm-1": 547, "symmetry": "A2", "relative_intensity": null, "raman_active": true, "kinetic_energy": "O 80%", "motion": "stretches Ga–O"}, {"frequency_cm-1": 616, "symmetry": "A1 (∥ c)", "relative_intensity": 8, "raman_active": true, "kinetic_energy": "O 70%, Si 20%", "motion": "bends SiO₄ groups"}, {"frequency_cm-1": 621, "symmetry": "B2 (∥ b)", "relative_intensity": 23, "raman_active": true, "kinetic_energy": "O 71%, Si 19%", "motion": "bends SiO₄ groups"}, {"frequency_cm-1": 628, "symmetry": "B1 (∥ a)", "relative_intensity": 9, "raman_active": true, "kinetic_energy": "O 73%, Si 21%", "motion": "bends SiO₄ groups"}, {"frequency_cm-1": 630, "symmetry": "A2", "relative_intensity": null, "raman_active": true, "kinetic_energy": "O 72%, Si 15%", "motion": "bends SiO₄ groups"}, {"frequency_cm-1": 643, "symmetry": "B1 (∥ a)", "relative_intensity": 8, "raman_active": true, "kinetic_energy": "O 76%, Si 15%", "motion": "bends SiO₄ groups"}, {"frequency_cm-1": 652, "symmetry": "B2 (∥ b)", "relative_intensity": 20, "raman_active": true, "kinetic_energy": "O 74%, Si 18%", "motion": "bends SiO₄ groups"}, {"frequency_cm-1": 666, "symmetry": "A1 (∥ c)", "relative_intensity": 16, "raman_active": true, "kinetic_energy": "O 72%, Si 18%", "motion": "bends SiO₄ groups"}, {"frequency_cm-1": 686, "symmetry": "A2", "relative_intensity": null, "raman_active": true, "kinetic_energy": "O 77%", "motion": "bends SiO₄ groups"}, {"frequency_cm-1": 893, "symmetry": "B2 (∥ b)", "relative_intensity": 0, "raman_active": true, "kinetic_energy": "O 94%", "motion": "stretches Si–O"}, {"frequency_cm-1": 894, "symmetry": "B1 (∥ a)", "relative_intensity": 0, "raman_active": true, "kinetic_energy": "O 95%", "motion": "stretches Si–O symmetrically"}, {"frequency_cm-1": 897, "symmetry": "A1 (∥ c)", "relative_intensity": 0, "raman_active": true, "kinetic_energy": "O 99%", "motion": "stretches Si–O symmetrically"}, {"frequency_cm-1": 900, "symmetry": "A2", "relative_intensity": null, "raman_active": true, "kinetic_energy": "O 90%", "motion": "stretches Si–O"}, {"frequency_cm-1": 908, "symmetry": "A1 (∥ c)", "relative_intensity": 100, "raman_active": true, "kinetic_energy": "O 62%, Si 38%", "motion": "stretches Si–O antisymmetrically"}, {"frequency_cm-1": 910, "symmetry": "B2 (∥ b)", "relative_intensity": 52, "raman_active": true, "kinetic_energy": "O 66%, Si 33%", "motion": "stretches Si–O antisymmetrically"}, {"frequency_cm-1": 920, "symmetry": "B2 (∥ b)", "relative_intensity": 68, "raman_active": true, "kinetic_energy": "O 64%, Si 35%", "motion": "stretches Si–O antisymmetrically"}, {"frequency_cm-1": 922, "symmetry": "A1 (∥ c)", "relative_intensity": 52, "raman_active": true, "kinetic_energy": "O 63%, Si 37%", "motion": "stretches Si–O antisymmetrically"}, {"frequency_cm-1": 926, "symmetry": "B1 (∥ a)", "relative_intensity": 40, "raman_active": true, "kinetic_energy": "O 60%, Si 39%", "motion": "stretches Si–O antisymmetrically"}, {"frequency_cm-1": 931, "symmetry": "A2", "relative_intensity": null, "raman_active": true, "kinetic_energy": "O 70%, Si 29%", "motion": "stretches Si–O antisymmetrically"}, {"frequency_cm-1": 935, "symmetry": "B1 (∥ a)", "relative_intensity": 85, "raman_active": true, "kinetic_energy": "O 62%, Si 37%", "motion": "stretches Si–O antisymmetrically"}, {"frequency_cm-1": 936, "symmetry": "A1 (∥ c)", "relative_intensity": 2, "raman_active": true, "kinetic_energy": "O 62%, Si 38%", "motion": "stretches Si–O antisymmetrically"}, {"frequency_cm-1": 945, "symmetry": "A2", "relative_intensity": null, "raman_active": true, "kinetic_energy": "O 59%, Si 41%", "motion": "stretches Si–O antisymmetrically"}, {"frequency_cm-1": 986, "symmetry": "A2", "relative_intensity": null, "raman_active": true, "kinetic_energy": "O 62%, Si 38%", "motion": "stretches Si–O antisymmetrically"}, {"frequency_cm-1": 994, "symmetry": "B1 (∥ a)", "relative_intensity": 33, "raman_active": true, "kinetic_energy": "O 64%, Si 36%", "motion": "stretches Si–O antisymmetrically"}, {"frequency_cm-1": 1056, "symmetry": "B2 (∥ b)", "relative_intensity": 0, "raman_active": true, "kinetic_energy": "O 59%, Si 41%", "motion": "stretches Si–O antisymmetrically"}]}, "structure": {"cell": {"a": 10.106, "b": 6.632, "c": 4.965}, "sites": [["Li", "4a", 0.1486, 0.0096, 0], ["Ga", "4a", 0.1702, 0.5103, 0.0036], ["Si", "4a", 0.0925, 0.2701, 0.5047], ["O", "4a", 0.0651, 0.7333, 0.9389], ["O", "4a", 0.1194, 0.2796, 0.8285], ["O", "4a", 0.1592, 0.0627, 0.3914], ["O", "4a", 0.1682, 0.4613, 0.3678]], "relaxed_in": "r²SCAN", "starting_structure": "a calculated one from the Materials Cloud three-dimensional crystals database, as copied in the data set Massive Atomic Diversity"}, "ground_state": {"method": "r²SCAN", "program": "dft", "energy_above_hull_meV_per_atom": 25, "magnetic_order": "none"}, "notes_on_the_results": {"notes": ["The second strongest line, at 935 cm⁻¹, is 85% as strong as the strongest, so a small error could make them change places.", "The Born charges, as means over directions and each element's atoms, are 1.08 for Li, 2.71 for Ga, 3.01 for Si and −1.70 for O. A line's dipole needn't follow from the mean Born charges, since their principal values run from −2.50 to −1.13 for O.", "The remaining notes are on the crystal's structure and ground state.", "The crystal lies 25 meV per atom above another structure of this formula, a measured one (COD 8104244) in space group R3."]}, "run_times": {"this_property": ["r²SCAN DFPT Γ-point phonons, permittivity and Born charges with their ground state (28 atoms, 36 k-points, further k-points of its own for the field's response): 54 s on 16 vCPUs (AMD EPYC)."]}}